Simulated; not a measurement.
{"formula": "K3B6O10Br", "space_group": "R3m", "property": "effective masses", "method": {"name": "r²SCAN without spin–orbit coupling or phonons, as the bare bands' conductivity masses, averaged over each edge's carriers at 300 K", "program": "The DFT code and BoltzTraP2 26.3.1", "known_error": "We have no test on bands as narrow as its holes', whose masses depend strongly on the functional, and whose real carriers often hop as small polarons, while in our tests the electrons' masses of 12 semiconductors were 8% off HSE06's."}, "notes": ["A carrier's mass is the harmonic mean over directions.", "The distance to the next band is the least at one k-point, among the states within 0.1 eV of the edge.", "A density-of-states mass gives the effective density of states at 300 K, and can lie under the conductivity mass where a band isn't parabolic.", "The remaining notes are on the crystal's structure and ground state.", "The gap in r²SCAN is typically 20 to 30% too narrow, by our tests."], "values": {"electron_mass_mₑ": 0.52, "electron_masses_by_direction_mₑ": {"in the ab plane": 0.53, "along c": 0.49}, "electron_density_of_states_mass_mₑ": 0.51, "effective_density_of_conduction_states_at_300_K_per_cm3": 9.1e+18, "conduction_bottom_at": "Γ", "distance_to_the_next_conduction_band_eV": 1.25, "hole_mass_mₑ": 24, "hole_masses_by_direction_mₑ": {"in the ab plane": 27, "along c": 20}, "hole_density_of_states_mass_mₑ": 18, "effective_density_of_valence_states_at_300_K_per_cm3": 1.9e+21, "valence_top_at": "Γ", "distance_to_the_next_valence_band_eV": 0.05}, "structure": {"cell": {"a": 10.114, "c": 8.859}, "sites": [["K", "9b", 0.1527, 0.8473, 0], ["B", "9b", 0.1501, 0.8499, 0.5538], ["B", "9b", 0.2461, 0.7539, 0.3359], ["O", "3a", 0, 0, 0.6624], ["O", "9b", 0.2222, 0.7778, 0.4928], ["O", "18c", 0.1002, 0.4328, 0.2572], ["Br", "3a", 0, 0, 0.2205]], "relaxed_in": "r²SCAN", "starting_structure": "a measured one from the Crystallography Open Database"}, "ground_state": {"method": "r²SCAN", "program": "dft", "energy_above_hull_meV_per_atom": 0, "magnetic_order": "none"}, "run_times": {"this_property": ["r²SCAN single point with band energies, 3 runs (20 atoms, 54 k-points): from 14 s (bands at 1 k-point) to 23 s (bands at 29 k-points) on 4 vCPUs (AMD EPYC), summing to 58 s.", "r²SCAN single point with band energies, 4 runs (20 atoms, 54 k-points): from 15 s (bands at 94 k-points) to 28 s (bands at 320 k-points) on 16 vCPUs (AMD EPYC), summing to 81 s.", "BoltzTraP2, band interpolation and Boltzmann transport (20 atoms, 5 bands, 230 irreducible k-points): 10 s on 4 vCPUs (AMD EPYC).", "Together these used 26 vCPU-minutes."]}}